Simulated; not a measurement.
{"formula": "Cu2O(SeO3)", "space_group": "P2_13", "property": "electric field gradients and quadrupole couplings", "method": {"name": "r²SCAN+U (U = 3 eV on Cu)", "program": "dft", "known_error": "In our tests on 74 crystals, none a known magnet or with a U, 83 quadrupole couplings lay typically 10% from the measured ones, but small ones can be far off, and in four salts with nearly degenerate d orbitals Fe's Mössbauer splittings were mostly 1.6 to 3 times too large."}, "notes": ["The gradients are for atoms at rest. Vzz is the tensor's principal value of largest size. A coupling is the size of eQVzz/h, for the isotope's tabulated quadrupole moment Q (Stone, IAEA, INDC(NDS)-0833, 2021). A site's number counts its element's sites in the structure's order.", "The gradients are those of the magnetic state, whose order, uneven filling of the orbitals or slight distortion can give a site a gradient or an asymmetry that the structure's symmetry forbids. Where it makes a site's atoms differ, the largest is given. An NQR line leaves out the hyperfine field of that order, which would split it.", "The remaining notes are on the crystal's structure and ground state.", "In our tests on ten oxides and oxychlorides of divalent Cu, the gap in r²SCAN with a U missed measured ones by 0.4 eV on average, and was from 1.0 too narrow to 0.4 too wide.", "r²SCAN+U can choose the wrong magnetic order, or give one to a crystal that really has none."], "caution": "The crystal's structure or ground state is in some doubt; see the notes after the results.", "structure": {"cell": {"a": 8.938}, "sites": [["Cu", "4a", 0.3637, 0.3637, 0.3637], ["Cu", "12b", 0.1161, 0.3774, 0.1277], ["Se", "4a", 0.0385, 0.0385, 0.0385], ["Se", "4a", 0.7912, 0.7912, 0.7912], ["O", "4a", 0.2392, 0.2392, 0.2392], ["O", "4a", 0.4872, 0.4872, 0.4872], ["O", "12b", 0.0188, 0.2824, 0.7321], ["O", "12b", 0.0209, 0.7184, 0.4375]], "relaxed_in": "r²SCAN+U (U = 3 eV on Cu)", "starting_structure": "a calculated one from the Materials Project"}, "values": {"sites": {"Cu1": {"Vzz_1e21_V_per_m2": 17.4, "asymmetry": 0.0, "Vzz_axis": "along ⟨111⟩ (towards a neighbouring O)", "isotope": "63Cu", "quadrupole_coupling_size_MHz": 92.4, "highest_NQR_line_MHz": 46.2}, "Cu2": {"Vzz_1e21_V_per_m2": -14.0, "asymmetry": 0.07, "Vzz_axis": "at 84° to its shortest bond (to O)", "isotope": "63Cu", "quadrupole_coupling_size_MHz": 74.7, "highest_NQR_line_MHz": 37.4}, "Se1": {"Vzz_1e21_V_per_m2": -36.8, "asymmetry": 0.0}, "Se2": {"Vzz_1e21_V_per_m2": -35.3, "asymmetry": 0.0}, "O1": {"Vzz_1e21_V_per_m2": -0.7, "asymmetry": 0.0, "isotope": "17O", "quadrupole_coupling_size_MHz": 0.436, "highest_NQR_line_MHz": 0.131}, "O2": {"Vzz_1e21_V_per_m2": 1.72, "asymmetry": 0.0, "isotope": "17O", "quadrupole_coupling_size_MHz": 1.07, "highest_NQR_line_MHz": 0.32}, "O3": {"Vzz_1e21_V_per_m2": 13.5, "asymmetry": 0.68, "isotope": "17O", "quadrupole_coupling_size_MHz": 8.37, "highest_NQR_line_MHz": 2.33}, "O4": {"Vzz_1e21_V_per_m2": 13.7, "asymmetry": 0.36, "isotope": "17O", "quadrupole_coupling_size_MHz": 8.45, "highest_NQR_line_MHz": 2.47}}}, "ground_state": {"method": "r²SCAN+U", "program": "dft", "energy_above_hull_meV_per_atom": 2, "magnetic_order": "ferrimagnetic"}, "notes_on_the_results": {"notes": ["By Löwdin's projections, Cu1's d orbitals hold 9.27 electrons, and dxy + dx²−y² − (dxz + dyz)/2 − dz² is +0.67, with z along the axis of Vzz; Cu2's d orbitals hold 9.28 electrons, and dxy + dx²−y² − (dxz + dyz)/2 − dz² is −0.63, with z along the axis of Vzz. These counts move charge from anions to cations, so they compare only between sites with like neighbours, and to about 0.03 electron. A positive imbalance makes Vzz more positive, but uneven p orbitals, which aren't counted, often outweigh it.", "The remaining notes are on the crystal's structure and ground state.", "The electrons with a U may settle in several states, and this is the lowest that a search found in this cell."]}, "run_times": {"this_property": ["r²SCAN+U single point with electric field gradients (56 atoms, 54 k-points, spin-polarised): 2.0 min on 16 vCPUs (AMD EPYC).", "r²SCAN+U single point (56 atoms, 54 k-points, spin-polarised): 2.6 min on 16 vCPUs (AMD EPYC).", "Together these used 74 vCPU-minutes."]}}